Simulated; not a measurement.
{"formula": "CsK2In3Br6", "space_group": "C2/m", "property": "Bader charges", "method": {"name": "r²SCAN+rVV10, with Bader's analysis of the density", "program": "our DFT code", "known_error": "In our tests on over 100 crystals, our DFT code's and VASP's mean charges of an element differed by 0.01 e in the median, and by about 0.3 e at most, in perchlorates, where our DFT code's match a calculation with all the electrons."}, "notes": ["A Bader charge is not an oxidation state: in a salt it's usually smaller, and in an alloy it also counts how the atoms share the space.", "Our own script averages the atoms' charges, and gives any maximum of the density on a bond between two like atoms of a non-metal or metalloid to those atoms.", "The remaining notes are on the crystal's structure and ground state.", "The gap of a halide in r²SCAN+rVV10 is typically 25 to 35% too narrow, by our tests."], "caution": "The crystal's structure or ground state is in some doubt; see the notes after the results.", "values": {"mean_charges_e": {"Cs": 0.81, "K": 0.84, "In": 0.7, "Br": -0.76}, "mean_basin_volumes_Å3": {"Cs": 34.5, "K": 21.2, "In": 30.8, "Br": 39.0}}, "structure": {"cell": {"a": 18.51, "b": 5.239, "c": 8.485, "beta": 78.61}, "sites": [["Cs", "2a", 0, 0, 0], ["K", "4i", 0.345, 0, 0.572], ["In", "2c", 0, 0, 0.5], ["In", "4i", 0.3348, 0, 0.0901], ["Br", "4i", 0.1676, 0, 0.6693], ["Br", "4i", 0.174, 0, 0.1742], ["Br", "4i", 0.498, 0, 0.7238]], "relaxed_in": "r²SCAN+rVV10", "starting_structure": "a calculated one from the Alexandria database"}, "ground_state": {"method": "r²SCAN+rVV10", "program": "our DFT code", "energy_above_hull_meV_per_atom": 54, "magnetic_order": "none"}, "notes_on_the_results": {"notes": ["The remaining notes are on the crystal's structure and ground state.", "The crystal's relaxation moved far from the starting structure."]}, "run_times": {"this_property": ["Our DFT code, r²SCAN+rVV10 single point with Bader charges (12 atoms, 120 k-points): 15 s on 16 vCPUs (Intel Xeon)."]}}